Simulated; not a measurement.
{"formula": "Sn5(BF4)F9", "space_group": "P2_1/c", "property": "point defect", "of": {"defect": "Ge on B's site"}, "method": {"name": "HSE06 supercell at one k-point, with the atoms held where r²SCAN+rVV10 left them after a search in PBEsol, and corrected for its size", "program": "VASP 6.6.1, with our DFT code for the band gap and the permittivities, and pydefect 0.10.1 for the correction", "known_error": "Twenty donors' levels were 0.13 eV from measured ones on average, but the eight deeper than 0.1 eV were 0.3 off and the worst 1.2; it binds localised holes less deeply than our study in r²SCAN, by up to 2 eV in the widest gaps."}, "notes": ["Charges from +1 to −1 were calculated, in a supercell of 152 atoms whose images lie 13.8 Å apart. There, at one mean-value k-point, away from Γ, VASP relaxed nine defect structures with PBEsol, and then, with r²SCAN+rVV10, the best at each charge that the defect held. A relaxation stops, often at its first step in the second functional, once it is predicted to gain under 4 meV more in the first or 8 meV in the second, and that gain is counted. One that runs out of steps may have up to 50 meV left. The size correction (after Kumagai and Oba) uses a static permittivity of 10.8 to 17.4 by axis.", "Only the nearest neighbours are listed, so longer bonds may be left out.", "The remaining notes are on the crystal's structure and ground state.", "The gap of a halide in r²SCAN+rVV10 is typically 25 to 35% too narrow, by our tests."], "caution": "Some of these results are doubtful; see the notes after them.", "values": {"host_band_gap_eV": 4.92, "stable_charges": [1, -1], "transition_levels": [{"charges": "+1/-1", "above_valence_band_eV": 2.02, "below_conduction_band_eV": 2.9}]}, "structure": {"cell": {"a": 13.453, "b": 7.546, "c": 13.801, "beta": 119.36}, "sites": [["Sn", "4e", 0.0517, 0.109, 0.3423], ["Sn", "4e", 0.1251, 0.5961, 0.5054], ["Sn", "4e", 0.2348, 0.084, 0.6811], ["Sn", "4e", 0.2982, 0.6096, 0.8183], ["Sn", "4e", 0.3791, 0.16, 0.9984], ["B", "4e", 0.4237, 0.6989, 0.1328], ["F", "4e", 0.0132, 0.1396, 0.9541], ["F", "4e", 0.078, 0.0908, 0.6834], ["F", "4e", 0.1179, 0.0162, 0.5026], ["F", "4e", 0.1452, 0.6229, 0.8242], ["F", "4e", 0.1934, 0.0307, 0.1639], ["F", "4e", 0.2017, 0.6952, 0.176], ["F", "4e", 0.2266, 0.1545, 0.0014], ["F", "4e", 0.2713, 0.1677, 0.3666], ["F", "4e", 0.3038, 0.5249, 0.3711], ["F", "4e", 0.3645, 0.6373, 0.6088], ["F", "4e", 0.3555, 0.5749, 0.0509], ["F", "4e", 0.445, 0.6388, 0.2362], ["F", "4e", 0.4741, 0.2244, 0.3688]], "relaxed_in": "r²SCAN+rVV10", "starting_structure": "a calculated one from the Materials Project"}, "ground_state": {"method": "r²SCAN+rVV10", "program": "our DFT code", "energy_above_hull_meV_per_atom": 0, "magnetic_order": "none"}, "notes_on_the_results": {"notes": ["VASP then ran HSE06 on three of the defect's structures and on the perfect cell, with the atoms held. Those are the states that were stable in r²SCAN or might become so, and the hybrid hasn't tested any other charge. The valence-band top is the perfect cell's highest level, moved by r²SCAN's step from its k-point to the true top, and the gap of 4.9 eV is HSE06's by our DFT code. These values leave out spin–orbit coupling, which narrows the ground state's gap by 0.03 eV.", "As the Fermi level rises through the gap, the defect's charge goes from +1 to −1. (+1/−1) lies 2.02 eV above the valence-band top and 2.90 eV below the conduction-band bottom. It takes more than one electron at once (negative U), and there the charge 0 lies 0.70 eV higher.", "Counting from the valence-band top, the study from r²SCAN+rVV10's energies, in the same gap, has (+1/0) at 1.82 eV; (0/−1) at 1.93 eV. That study's energy at a charge of 0 isn't plain r²SCAN's, whose self-interaction tends to spread a carrier. The trapped hole's energy is taken from its orbital, as calculated in the same structure without that carrier.", "At a charge of +1, it has 5 F at 1.74 to 1.82 Å, where B had 4 F at 1.39 to 1.42 Å, and one F atom has moved 1.4 Å towards the defect's site. At a charge of −1, it has 4 F at 1.84 to 2.11 Å, where B had 4 F at 1.39 to 1.42 Å, and lies 0.7 Å off the site, and one F atom has moved 1.5 Å off its site.", "With self-interaction taken out, the study in r²SCAN traps a hole 1.93 eV from the valence-band top, at a charge of 0. Methods can differ by half an eV or more on such a carrier, even on one structure.", "HSE06 often makes so wide a gap too narrow, by a few tenths of an eV or, in the widest, by over 2 eV, so levels may lie further from one edge or both than is given, and one just inside the true gap may be missed.", "The remaining notes are on the crystal's structure and ground state.", "The crystal's relaxation moved far from the starting structure."]}, "run_times": {"this_property": ["Our DFT code, r²SCAN single point, 2 runs (76 atoms): 9 s (9 k-points) and 35 s (45 k-points) on 16 vCPUs (AMD EPYC).", "Our DFT code, r²SCAN single point with band energies, 4 runs (76 atoms): from 26 s (24 k-points, bands at 4 k-points) to 70 s (9 k-points, bands at 52 k-points) on 16 vCPUs (AMD EPYC), summing to 3.1 min.", "Our DFT code, HSE06 single point with band energies (76 atoms, 9 k-points, bands at 3 k-points): 11 min on 32 vCPUs (AMD EPYC).", "Our DFT code, r²SCAN DFPT Γ-point phonons, permittivity and Born charges with their ground state (76 atoms, 9 k-points, further k-points of its own for the field's response): 6.0 min on 16 vCPUs (AMD EPYC).", "pydefect, finite-size charge corrections, 22 runs: 2 to 6 s each on 4 vCPUs, summing to 59 s.", "Its runs, timed or not, include those on the perfect crystal, and the semilocal search for the defect's structures."]}}